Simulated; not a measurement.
{"material": "amorphous B₀.₇Mg₀.₃O₁.₃₅ on GaN", "family": "amorphous insulators on GaN and silicon carbide", "design": {"channel": "GaN", "host": "B", "guest": "Mg", "share": 0.3, "nitrogen": 0}, "what": "one periodic stack of amorphous B₀.₇Mg₀.₃O₁.₃₅ and GaN(0001), with two interfaces", "formula": "Ga120Mg18B42H18N120O90", "method": "Quenched from the melt with the learned potential PET-MAD, and partly relaxed in r²SCAN with the channel's inner planes held. The barriers use this stack's line-up, HSE06 edges for the channel, and dielectric-dependent PBE0 edges for the vibrating glass. The channel is two mirrored halves, whose backs are capped with hydrogen and face each other across a gap.", "check_against_measurements": {"summary": "Barriers for holes were compared with 18 photoemission values from three groups, mostly of simple oxides on GaN. A change of insulator within one group's values was 0.63 eV off, against 1.03 eV for predicting no change, but among the metal oxides alone it was hardly better than predicting no change. Barriers for electrons failed the same check (1.6 eV off, no better than no change), and oxynitrides, the interface's own dipole and the other properties are unchecked.", "properties": {"barrier for holes": {"bar": "missed, with an error in a change of 0.63 eV, where 0.5 was allowed and predicting no change gives 1.03", "least_change_taken_as_resolved": "0.65 eV"}}, "failed": {"barrier for electrons": "an error in a change of 1.63 eV, against a bar of 0.50 and 1.60 for predicting no change"}}, "known_limit": "Against 12 measured cases on GaN and SiC, ten of this method's conduction edges were within about 0.8 eV, as often high as low. MgO's was about 3 eV too low, and that of an oxide of Al and Ti 1.5 eV too high. So a change in the barrier for electrons between insulators was no better than predicting none.", "caveats": ["By our own rule, a cell is partly crystallised if its cations' strongest Bragg peak is over half a perfect crystal's. Glassy ones have 0.15 to 0.4 of it, and some lie between.", "The hybrid's gaps of these glasses can miss those of real films by about 2 eV either way. Silica's is 9.9 eV against a measured 8.9 (Afanas'ev and Stesmans, 2000), and MgO's barriers on GaN are 2.3 eV for holes and 0.1 for electrons, against a measured 1.2 and 2.8 (Supardan and colleagues, 2019)."], "quench_ps": 14.1, "partly_crystallised": false, "strongest_bragg_peak_of_the_cations": 0.154, "barriers_ev": {"electrons": 5.206, "holes": 0.478}, "r2scan_gap_at_one_k_point_ev": 0.175, "largest_force_left_ev_angstrom": 0.036, "structure_from_learned_potential": {"lattice_angstrom": [[9.567, 5.524, 0.0], [-9.567, 5.524, 0.0], [0.0, 0.0, 49.364]], "sites_fractional": [["Ga", 0.0004, 0.5028, 0.5653], ["Ga", 0.1649, 0.8385, 0.5679], ["Ga", 0.9927, 0.9986, 0.5693], ["Ga", 0.1647, 0.3347, 0.5687], ["Ga", 0.3238, 0.6635, 0.5677], ["Ga", 0.3365, 0.1672, 0.5628], ["Ga", 0.491, 0.494, 0.5686], ["Ga", 0.6587, 0.8208, 0.5711], ["Ga", 0.5082, 0.0009, 0.5677], ["Ga", 0.679, 0.3392, 0.5684], ["Ga", 0.8295, 0.6705, 0.5694], ["Ga", 0.8345, 0.1614, 0.5668], ["N", 0.1632, 0.6731, 0.5544], ["N", 0.3374, 0.9999, 0.5554], ["N", 0.1657, 0.1653, 0.5565], ["N", 0.3293, 0.5004, 0.5547], ["N", 0.496, 0.827, 0.5563], ["N", 0.5061, 0.3326, 0.5561], ["N", 0.6592, 0.6572, 0.5554], ["N", 0.8238, 0.9883, 0.5552], ["N", 0.6721, 0.171, 0.5549], ["N", 0.8369, 0.509, 0.5548], ["N", 0.9975, 0.8359, 0.5558], ["N", 0.0006, 0.3349, 0.5545], ["Ga", 0.1666, 0.6678, 0.5151], ["Ga", 0.3339, 0.9984, 0.5151], ["Ga", 0.1648, 0.1664, 0.5155], ["Ga", 0.3331, 0.5004, 0.5156], ["Ga", 0.5003, 0.8318, 0.5163], ["Ga", 0.5027, 0.3352, 0.5154], ["Ga", 0.666, 0.666, 0.5161], ["Ga", 0.8312, 0.9972, 0.5159], ["Ga", 0.6678, 0.1676, 0.5155], ["Ga", 0.8338, 0.5021, 0.5154], ["Ga", 0.9989, 0.8332, 0.516], ["Ga", 0.0003, 0.3335, 0.5153], ["N", 0.0, 0.5, 0.5028], ["N", 0.1667, 0.8333, 0.5028], ["N", 0.0, 0.0, 0.5028], ["N", 0.1667, 0.3333, 0.5028], ["N", 0.3333, 0.6667, 0.5028], ["N", 0.3333, 0.1667, 0.5028], ["N", 0.5, 0.5, 0.5028], ["N", 0.6667, 0.8333, 0.5028], ["N", 0.5, 0.0, 0.5028], ["N", 0.6667, 0.3333, 0.5028], ["N", 0.8333, 0.6667, 0.5028], ["N", 0.8333, 0.1667, 0.5028], ["Ga", 0.0, 0.5, 0.4632], ["Ga", 0.1667, 0.8333, 0.4632], ["Ga", 0.0, 0.0, 0.4632], ["Ga", 0.1667, 0.3333, 0.4632], ["Ga", 0.3333, 0.6667, 0.4632], ["Ga", 0.3333, 0.1667, 0.4632], ["Ga", 0.5, 0.5, 0.4632], ["Ga", 0.6667, 0.8333, 0.4632], ["Ga", 0.5, 0.0, 0.4632], ["Ga", 0.6667, 0.3333, 0.4632], ["Ga", 0.8333, 0.6667, 0.4632], ["Ga", 0.8333, 0.1667, 0.4632], ["N", 0.1667, 0.6667, 0.4502], ["N", 0.3333, 1.0, 0.4502], ["N", 0.1667, 0.1667, 0.4502], ["N", 0.3333, 0.5, 0.4502], ["N", 0.5, 0.8333, 0.4502], ["N", 0.5, 0.3333, 0.4502], ["N", 0.6667, 0.6667, 0.4502], ["N", 0.8333, 1.0, 0.4502], ["N", 0.6667, 0.1667, 0.4502], ["N", 0.8333, 0.5, 0.4502], ["N", 0.0, 0.8333, 0.4502], ["N", 1.0, 0.3333, 0.4502], ["Ga", 0.1667, 0.6667, 0.4105], ["Ga", 0.3333, 1.0, 0.4105], ["Ga", 0.1667, 0.1667, 0.4105], ["Ga", 0.3333, 0.5, 0.4105], ["Ga", 0.5, 0.8333, 0.4105], ["Ga", 0.5, 0.3333, 0.4105], ["Ga", 0.6667, 0.6667, 0.4105], ["Ga", 0.8333, 1.0, 0.4105], ["Ga", 0.6667, 0.1667, 0.4105], ["Ga", 0.8333, 0.5, 0.4105], ["Ga", 0.0, 0.8333, 0.4105], ["Ga", 1.0, 0.3333, 0.4105], ["N", 0.0, 0.5, 0.3976], ["N", 0.1667, 0.8333, 0.3976], ["N", 0.0, 0.0, 0.3976], ["N", 0.1667, 0.3333, 0.3976], ["N", 0.3333, 0.6667, 0.3976], ["N", 0.3333, 0.1667, 0.3976], ["N", 0.5, 0.5, 0.3976], ["N", 0.6667, 0.8333, 0.3976], ["N", 0.5, 0.0, 0.3976], ["N", 0.6667, 0.3333, 0.3976], ["N", 0.8333, 0.6667, 0.3976], ["N", 0.8333, 0.1667, 0.3976], ["Ga", 0.0, 0.5, 0.3579], ["Ga", 0.1667, 0.8333, 0.3579], ["Ga", 0.0, 0.0, 0.3579], ["Ga", 0.1667, 0.3333, 0.3579], ["Ga", 0.3333, 0.6667, 0.3579], ["Ga", 0.3333, 0.1667, 0.3579], ["Ga", 0.5, 0.5, 0.3579], ["Ga", 0.6667, 0.8333, 0.3579], ["Ga", 0.5, 0.0, 0.3579], ["Ga", 0.6667, 0.3333, 0.3579], ["Ga", 0.8333, 0.6667, 0.3579], ["Ga", 0.8333, 0.1667, 0.3579], ["N", 0.1667, 0.6667, 0.345], ["N", 0.3333, 1.0, 0.345], ["N", 0.1667, 0.1667, 0.345], ["N", 0.3333, 0.5, 0.345], ["N", 0.5, 0.8333, 0.345], ["N", 0.5, 0.3333, 0.345], ["N", 0.6667, 0.6667, 0.345], ["N", 0.8333, 1.0, 0.345], ["N", 0.6667, 0.1667, 0.345], ["N", 0.8333, 0.5, 0.345], ["N", 0.0, 0.8333, 0.345], ["N", 1.0, 0.3333, 0.345], ["H", 0.3333, 1.0, 0.3243], ["H", 0.1667, 0.1667, 0.3243], ["H", 0.3333, 0.5, 0.3243], ["H", 0.5, 0.8333, 0.3243], ["H", 0.6667, 0.6667, 0.3243], ["H", 0.6667, 0.1667, 0.3243], ["H", 0.8333, 0.5, 0.3243], ["H", 0.0, 0.8333, 0.3243], ["H", 1.0, 0.3333, 0.3243], ["Ga", 0.0075, 0.5021, 0.9975], ["Ga", 0.1699, 0.836, 0.0], ["Ga", 0.0079, 0.0063, 0.9999], ["Ga", 0.1694, 0.3306, 0.0022], ["Ga", 0.3307, 0.6643, 0.0004], ["Ga", 0.3345, 0.1665, 0.0016], ["Ga", 0.495, 0.496, 0.0003], ["Ga", 0.6696, 0.8391, 0.9995], ["Ga", 0.4897, 0.9937, 0.9996], ["Ga", 0.6734, 0.3306, 0.0008], ["Ga", 0.8335, 0.666, 0.0065], ["Ga", 0.8284, 0.1619, 0.0015], ["N", 0.1661, 0.6689, 0.0133], ["N", 0.3314, 0.9998, 0.0145], ["N", 0.1689, 0.167, 0.0154], ["N", 0.3325, 0.4995, 0.0143], ["N", 0.4995, 0.8314, 0.0123], ["N", 0.5073, 0.335, 0.0124], ["N", 0.6649, 0.667, 0.0114], ["N", 0.8385, 0.0007, 0.0131], ["N", 0.6597, 0.1578, 0.0135], ["N", 0.84, 0.5021, 0.0128], ["N", 0.0004, 0.8343, 0.0123], ["N", 0.9982, 0.3306, 0.0117], ["Ga", 0.1665, 0.6669, 0.0524], ["Ga", 0.3335, 0.0, 0.0532], ["Ga", 0.167, 0.1667, 0.0537], ["Ga", 0.333, 0.5002, 0.0532], ["Ga", 0.4995, 0.8333, 0.0522], ["Ga", 0.5008, 0.3332, 0.0524], ["Ga", 0.6647, 0.6669, 0.0529], ["Ga", 0.8346, 0.0003, 0.0526], ["Ga", 0.6649, 0.1646, 0.0528], ["Ga", 0.8349, 0.4988, 0.0531], ["Ga", 0.0025, 0.8357, 0.053], ["Ga", 1.0, 0.3334, 0.0522], ["N", 0.0, 0.5, 0.0656], ["N", 0.1667, 0.8333, 0.0656], ["N", 0.0, 0.0, 0.0656], ["N", 0.1667, 0.3333, 0.0656], ["N", 0.3333, 0.6667, 0.0656], ["N", 0.3333, 0.1667, 0.0656], ["N", 0.5, 0.5, 0.0656], ["N", 0.6667, 0.8333, 0.0656], ["N", 0.5, 0.0, 0.0656], ["N", 0.6667, 0.3333, 0.0656], ["N", 0.8333, 0.6667, 0.0656], ["N", 0.8333, 0.1667, 0.0656], ["Ga", 0.0, 0.5, 0.1052], ["Ga", 0.1667, 0.8333, 0.1052], ["Ga", 0.0, 0.0, 0.1052], ["Ga", 0.1667, 0.3333, 0.1052], ["Ga", 0.3333, 0.6667, 0.1052], ["Ga", 0.3333, 0.1667, 0.1052], ["Ga", 0.5, 0.5, 0.1052], ["Ga", 0.6667, 0.8333, 0.1052], ["Ga", 0.5, 0.0, 0.1052], ["Ga", 0.6667, 0.3333, 0.1052], ["Ga", 0.8333, 0.6667, 0.1052], ["Ga", 0.8333, 0.1667, 0.1052], ["N", 0.1667, 0.6667, 0.1182], ["N", 0.3333, 1.0, 0.1182], ["N", 0.1667, 0.1667, 0.1182], ["N", 0.3333, 0.5, 0.1182], ["N", 0.5, 0.8333, 0.1182], ["N", 0.5, 0.3333, 0.1182], ["N", 0.6667, 0.6667, 0.1182], ["N", 0.8333, 1.0, 0.1182], ["N", 0.6667, 0.1667, 0.1182], ["N", 0.8333, 0.5, 0.1182], ["N", 0.0, 0.8333, 0.1182], ["N", 1.0, 0.3333, 0.1182], ["Ga", 0.1667, 0.6667, 0.1578], ["Ga", 0.3333, 1.0, 0.1578], ["Ga", 0.1667, 0.1667, 0.1578], ["Ga", 0.3333, 0.5, 0.1578], ["Ga", 0.5, 0.8333, 0.1578], ["Ga", 0.5, 0.3333, 0.1578], ["Ga", 0.6667, 0.6667, 0.1578], ["Ga", 0.8333, 1.0, 0.1578], ["Ga", 0.6667, 0.1667, 0.1578], ["Ga", 0.8333, 0.5, 0.1578], ["Ga", 0.0, 0.8333, 0.1578], ["Ga", 1.0, 0.3333, 0.1578], ["N", 0.0, 0.5, 0.1708], ["N", 0.1667, 0.8333, 0.1708], ["N", 0.0, 0.0, 0.1708], ["N", 0.1667, 0.3333, 0.1708], ["N", 0.3333, 0.6667, 0.1708], ["N", 0.3333, 0.1667, 0.1708], ["N", 0.5, 0.5, 0.1708], ["N", 0.6667, 0.8333, 0.1708], ["N", 0.5, 0.0, 0.1708], ["N", 0.6667, 0.3333, 0.1708], ["N", 0.8333, 0.6667, 0.1708], ["N", 0.8333, 0.1667, 0.1708], ["Ga", 0.0, 0.5, 0.2105], ["Ga", 0.1667, 0.8333, 0.2105], ["Ga", 0.0, 0.0, 0.2105], ["Ga", 0.1667, 0.3333, 0.2105], ["Ga", 0.3333, 0.6667, 0.2105], ["Ga", 0.3333, 0.1667, 0.2105], ["Ga", 0.5, 0.5, 0.2105], ["Ga", 0.6667, 0.8333, 0.2105], ["Ga", 0.5, 0.0, 0.2105], ["Ga", 0.6667, 0.3333, 0.2105], ["Ga", 0.8333, 0.6667, 0.2105], ["Ga", 0.8333, 0.1667, 0.2105], ["N", 0.1667, 0.6667, 0.2234], ["N", 0.3333, 1.0, 0.2234], ["N", 0.1667, 0.1667, 0.2234], ["N", 0.3333, 0.5, 0.2234], ["N", 0.5, 0.8333, 0.2234], ["N", 0.5, 0.3333, 0.2234], ["N", 0.6667, 0.6667, 0.2234], ["N", 0.8333, 1.0, 0.2234], ["N", 0.6667, 0.1667, 0.2234], ["N", 0.8333, 0.5, 0.2234], ["N", 0.0, 0.8333, 0.2234], ["N", 1.0, 0.3333, 0.2234], ["H", 0.3333, 1.0, 0.2441], ["H", 0.1667, 0.1667, 0.2441], ["H", 0.3333, 0.5, 0.2441], ["H", 0.5, 0.8333, 0.2441], ["H", 0.6667, 0.6667, 0.2441], ["H", 0.6667, 0.1667, 0.2441], ["H", 0.8333, 0.5, 0.2441], ["H", 0.0, 0.8333, 0.2441], ["H", 1.0, 0.3333, 0.2441], ["B", 0.5919, 0.2175, 0.7529], ["B", 0.0264, 0.823, 0.7617], ["B", 0.2836, 0.5646, 0.6539], ["O", 0.4445, 0.9766, 0.9628], ["B", 0.8581, 0.0133, 0.7364], ["O", 0.7509, 0.3373, 0.9674], ["O", 0.4324, 0.4331, 0.6034], ["O", 0.1874, 0.1495, 0.9262], ["Mg", 0.1927, 0.2758, 0.7108], ["O", 0.1521, 0.413, 0.7256], ["B", 0.1886, 0.1529, 0.9559], ["O", 0.1976, 0.5329, 0.9236], ["B", 0.2539, 0.9736, 0.6213], ["O", 0.9691, 0.2856, 0.6751], ["O", 0.8935, 0.166, 0.6009], ["O", 0.3898, 0.0494, 0.613], ["Mg", 0.1812, 0.7271, 0.7485], ["B", 0.4298, 0.9142, 0.855], ["O", 0.3624, 0.3498, 0.687], ["B", 0.2672, 0.6907, 0.7899], ["O", 0.7077, 0.7524, 0.8894], ["O", 0.704, 0.4913, 0.7854], ["O", 0.1341, 0.2868, 0.7896], ["O", 0.8171, 0.6519, 0.6943], ["O", 0.203, 0.1432, 0.737], ["B", 0.2945, 0.5132, 0.9108], ["O", 0.3372, 0.49, 0.6407], ["O", 0.9604, 0.8822, 0.7744], ["Mg", 0.4899, 0.549, 0.6718], ["B", 0.3349, 0.4036, 0.9531], ["O", 0.8793, 0.3107, 0.7885], ["Mg", 0.7597, 0.7004, 0.777], ["O", 0.7463, 0.3774, 0.6038], ["B", 0.5048, 0.0353, 0.6216], ["B", 0.0856, 0.4884, 0.7228], ["O", 0.2603, 0.8083, 0.7862], ["O", 0.5759, 0.238, 0.7796], ["O", 0.8673, 0.9652, 0.7102], ["O", 0.336, 0.8927, 0.877], ["O", 0.2641, 0.8802, 0.6785], ["Mg", 0.0434, 0.6022, 0.6762], ["Mg", 0.3367, 0.4187, 0.8584], ["O", 0.2244, 0.4657, 0.8251], ["B", 0.6437, 0.8816, 0.7682], ["O", 0.2632, 0.2663, 0.8833], ["O", 0.7134, 0.9228, 0.7431], ["O", 0.1537, 0.554, 0.6455], ["Mg", 0.0915, 0.927, 0.93], ["O", 0.5707, 0.3554, 0.6749], ["O", 0.9157, 0.0947, 0.6447], ["O", 0.9787, 0.006, 0.6072], ["Mg", 0.3517, 0.7889, 0.6962], ["O", 0.1544, 0.9116, 0.7473], ["O", 0.5727, 0.0091, 0.6022], ["Mg", 0.0512, 0.3746, 0.7654], ["O", 0.3067, 0.6372, 0.9642], ["B", 0.7083, 0.9924, 0.9499], ["O", 0.951, 0.6935, 0.656], ["O", 0.2062, 0.996, 0.6453], ["Mg", 0.9928, 0.8598, 0.6304], ["B", 0.003, 0.828, 0.847], ["B", 0.14, 0.5577, 0.6173], ["O", 0.2765, 0.289, 0.826], ["Mg", 0.2726, 0.9532, 0.8091], ["O", 0.5223, 0.8681, 0.8567], ["O", 0.1455, 0.6211, 0.7096], ["B", 0.5965, 0.3637, 0.7909], ["O", 0.4233, 0.9737, 0.8318], ["B", 0.6334, 0.0934, 0.9161], ["B", 0.4804, 0.9481, 0.7492], ["O", 0.5462, 0.9255, 0.7721], ["O", 0.4595, 0.4815, 0.9638], ["Mg", 0.5431, 0.7197, 0.8716], ["B", 0.8987, 0.747, 0.675], ["B", 0.2044, 0.3443, 0.812], ["O", 0.9653, 0.4465, 0.737], ["Mg", 0.6808, 0.3019, 0.6989], ["O", 0.7198, 0.2282, 0.9248], ["O", 0.5325, 0.0451, 0.6481], ["O", 0.3657, 0.1324, 0.6815], ["B", 0.9861, 0.9867, 0.6927], ["B", 0.9794, 0.1744, 0.667], ["Mg", 0.8296, 0.4996, 0.7532], ["B", 0.3578, 0.5902, 0.824], ["O", 0.5226, 0.0686, 0.9012], ["O", 0.9395, 0.8301, 0.9077], ["B", 0.9286, 0.0921, 0.6172], ["Mg", 0.7412, 0.5069, 0.6572], ["O", 0.3181, 0.4009, 0.9242], ["B", 0.1832, 0.56, 0.9508], ["B", 0.6091, 0.0462, 0.6701], ["Mg", 0.6621, 0.8575, 0.7045], ["B", 0.8534, 0.3032, 0.6662], ["O", 0.9226, 0.88, 0.6702], ["O", 0.3626, 0.5636, 0.8882], ["O", 0.3121, 0.1615, 0.9653], ["O", 0.735, 0.6308, 0.7393], ["O", 0.613, 0.6654, 0.702], ["B", 0.3183, 0.4254, 0.6155], ["Mg", 0.0987, 0.1032, 0.7734], ["B", 0.6973, 0.6898, 0.6189], ["O", 0.564, 0.9309, 0.6854], ["B", 0.8058, 0.1969, 0.8008], ["O", 0.6368, 0.7583, 0.6067], ["B", 0.3496, 0.2424, 0.8089], ["O", 0.1859, 0.3562, 0.6056], ["Mg", 0.553, 0.9077, 0.8149], ["O", 0.2558, 0.6374, 0.6031], ["O", 0.6558, 0.6186, 0.6428], ["B", 0.8405, 0.789, 0.8888], ["O", 0.6942, 0.8828, 0.9634], ["O", 0.0534, 0.5072, 0.9617], ["O", 0.0792, 0.9532, 0.706], ["O", 0.6688, 0.3259, 0.7363], ["O", 0.489, 0.3416, 0.8086], ["O", 0.6569, 0.9884, 0.9248], ["O", 0.2065, 0.3095, 0.9652], ["O", 0.056, 0.039, 0.9639], ["O", 0.8541, 0.4253, 0.6773], ["B", 0.7171, 0.6506, 0.7137], ["B", 0.1527, 0.0101, 0.7294], ["B", 0.4282, 0.2784, 0.6803], ["O", 0.9874, 0.6873, 0.7617], ["O", 0.9499, 0.1171, 0.7508], ["O", 0.3586, 0.6384, 0.6747], ["O", 0.5231, 0.0835, 0.7421], ["O", 0.152, 0.8744, 0.6049], ["O", 0.2746, 0.1215, 0.7958], ["B", 0.2529, 0.262, 0.9092], ["O", 0.1077, 0.8707, 0.8325], ["O", 0.3883, 0.8386, 0.7345], ["B", 0.8593, 0.3856, 0.6162], ["O", 0.0011, 0.4925, 0.6056], ["O", 0.8212, 0.7008, 0.6067], ["B", 0.3187, 0.9286, 0.9506], ["O", 0.7208, 0.1742, 0.6781], ["O", 0.8501, 0.3115, 0.6374], ["B", 0.7515, 0.2412, 0.9514], ["O", 0.891, 0.7814, 0.8605], ["O", 0.1874, 0.862, 0.9627], ["O", 0.7367, 0.0851, 0.8138], ["O", 0.0548, 0.1327, 0.6833], ["B", 0.3862, 0.9625, 0.9], ["O", 0.7752, 0.1323, 0.963], ["O", 0.6607, 0.8054, 0.7867], ["O", 0.1939, 0.5798, 0.774], ["O", 0.2986, 0.9358, 0.9225], ["O", 0.4614, 0.5952, 0.8389], ["B", 0.2814, 0.0016, 0.6704], ["O", 0.3681, 0.7004, 0.8096]]}, "structure_after_r2scan": {"lattice_angstrom": [[9.567, 5.524, 0.0], [-9.567, 5.524, 0.0], [0.0, 0.0, 49.364]], "sites_fractional": [["Ga", 0.9998, 0.5029, 0.5657], ["Ga", 0.1655, 0.84, 0.5684], ["Ga", 0.9929, 0.9988, 0.5697], ["Ga", 0.1642, 0.3346, 0.5689], ["Ga", 0.3237, 0.664, 0.5677], ["Ga", 0.3378, 0.1678, 0.5646], ["Ga", 0.4902, 0.4934, 0.5692], ["Ga", 0.6585, 0.8193, 0.5716], ["Ga", 0.5068, 0.9991, 0.5683], ["Ga", 0.6788, 0.3376, 0.5677], ["Ga", 0.8298, 0.6704, 0.5696], ["Ga", 0.8329, 0.1607, 0.5672], ["N", 0.1625, 0.6736, 0.5544], ["N", 0.3378, 0.0005, 0.5554], ["N", 0.1667, 0.1656, 0.5567], ["N", 0.3291, 0.5004, 0.5547], ["N", 0.4967, 0.8267, 0.5563], ["N", 0.5063, 0.3327, 0.556], ["N", 0.659, 0.6563, 0.5554], ["N", 0.824, 0.988, 0.5554], ["N", 0.6703, 0.1679, 0.5547], ["N", 0.8372, 0.5095, 0.5545], ["N", 0.9978, 0.8363, 0.5559], ["N", 0.9998, 0.3347, 0.5546], ["Ga", 0.1664, 0.6679, 0.5154], ["Ga", 0.3341, 0.9989, 0.5155], ["Ga", 0.1653, 0.1663, 0.5161], ["Ga", 0.3331, 0.5004, 0.5158], ["Ga", 0.5005, 0.8319, 0.5166], ["Ga", 0.5023, 0.3349, 0.5158], ["Ga", 0.6658, 0.6657, 0.5164], ["Ga", 0.8312, 0.9971, 0.5163], ["Ga", 0.6674, 0.1669, 0.5157], ["Ga", 0.834, 0.5024, 0.5155], ["Ga", 0.999, 0.8333, 0.5164], ["Ga", 0.0002, 0.3334, 0.5156], ["N", 0.0, 0.5, 0.5028], ["N", 0.1667, 0.8333, 0.5028], ["N", 0.0, 0.0, 0.5028], ["N", 0.1667, 0.3333, 0.5028], ["N", 0.3333, 0.6667, 0.5028], ["N", 0.3333, 0.1667, 0.5028], ["N", 0.5, 0.5, 0.5028], ["N", 0.6667, 0.8333, 0.5028], ["N", 0.5, 0.0, 0.5028], ["N", 0.6667, 0.3333, 0.5028], ["N", 0.8333, 0.6667, 0.5028], ["N", 0.8333, 0.1667, 0.5028], ["Ga", 0.0, 0.5, 0.4632], ["Ga", 0.1667, 0.8333, 0.4632], ["Ga", 0.0, 0.0, 0.4632], ["Ga", 0.1667, 0.3333, 0.4632], ["Ga", 0.3333, 0.6667, 0.4632], ["Ga", 0.3333, 0.1667, 0.4632], ["Ga", 0.5, 0.5, 0.4632], ["Ga", 0.6667, 0.8333, 0.4632], ["Ga", 0.5, 0.0, 0.4632], ["Ga", 0.6667, 0.3333, 0.4632], ["Ga", 0.8333, 0.6667, 0.4632], ["Ga", 0.8333, 0.1667, 0.4632], ["N", 0.1667, 0.6667, 0.4502], ["N", 0.3333, 1.0, 0.4502], ["N", 0.1667, 0.1667, 0.4502], ["N", 0.3333, 0.5, 0.4502], ["N", 0.5, 0.8333, 0.4502], ["N", 0.5, 0.3333, 0.4502], ["N", 0.6667, 0.6667, 0.4502], ["N", 0.8333, 1.0, 0.4502], ["N", 0.6667, 0.1667, 0.4502], ["N", 0.8333, 0.5, 0.4502], ["N", 0.0, 0.8333, 0.4502], ["N", 1.0, 0.3333, 0.4502], ["Ga", 0.1667, 0.6667, 0.4105], ["Ga", 0.3333, 1.0, 0.4105], ["Ga", 0.1667, 0.1667, 0.4105], ["Ga", 0.3333, 0.5, 0.4105], ["Ga", 0.5, 0.8333, 0.4105], ["Ga", 0.5, 0.3333, 0.4105], ["Ga", 0.6667, 0.6667, 0.4105], ["Ga", 0.8333, 1.0, 0.4105], ["Ga", 0.6667, 0.1667, 0.4105], ["Ga", 0.8333, 0.5, 0.4105], ["Ga", 0.0, 0.8333, 0.4105], ["Ga", 1.0, 0.3333, 0.4105], ["N", 0.0, 0.5, 0.3976], ["N", 0.1667, 0.8333, 0.3976], ["N", 0.0, 0.0, 0.3976], ["N", 0.1667, 0.3333, 0.3976], ["N", 0.3333, 0.6667, 0.3976], ["N", 0.3333, 0.1667, 0.3976], ["N", 0.5, 0.5, 0.3976], ["N", 0.6667, 0.8333, 0.3976], ["N", 0.5, 0.0, 0.3976], ["N", 0.6667, 0.3333, 0.3976], ["N", 0.8333, 0.6667, 0.3976], ["N", 0.8333, 0.1667, 0.3976], ["Ga", 0.0, 0.5, 0.3579], ["Ga", 0.1667, 0.8333, 0.3579], ["Ga", 0.0, 0.0, 0.3579], ["Ga", 0.1667, 0.3333, 0.3579], ["Ga", 0.3333, 0.6667, 0.3579], ["Ga", 0.3333, 0.1667, 0.3579], ["Ga", 0.5, 0.5, 0.3579], ["Ga", 0.6667, 0.8333, 0.3579], ["Ga", 0.5, 0.0, 0.3579], ["Ga", 0.6667, 0.3333, 0.3579], ["Ga", 0.8333, 0.6667, 0.3579], ["Ga", 0.8333, 0.1667, 0.3579], ["N", 0.1667, 0.6667, 0.345], ["N", 0.3333, 1.0, 0.345], ["N", 0.1667, 0.1667, 0.345], ["N", 0.3333, 0.5, 0.345], ["N", 0.5, 0.8333, 0.345], ["N", 0.5, 0.3333, 0.345], ["N", 0.6667, 0.6667, 0.345], ["N", 0.8333, 1.0, 0.345], ["N", 0.6667, 0.1667, 0.345], ["N", 0.8333, 0.5, 0.345], ["N", 0.0, 0.8333, 0.345], ["N", 1.0, 0.3333, 0.345], ["H", 0.3333, 1.0, 0.3243], ["H", 0.1667, 0.1667, 0.3243], ["H", 0.3333, 0.5, 0.3243], ["H", 0.5, 0.8333, 0.3243], ["H", 0.6667, 0.6667, 0.3243], ["H", 0.6667, 0.1667, 0.3243], ["H", 0.8333, 0.5, 0.3243], ["H", 0.0, 0.8333, 0.3243], ["H", 1.0, 0.3333, 0.3243], ["Ga", 0.0074, 0.5026, 0.9971], ["Ga", 0.171, 0.837, 0.9995], ["Ga", 0.0089, 0.0079, 0.9994], ["Ga", 0.1703, 0.3316, 0.0019], ["Ga", 0.3309, 0.6648, 0.0001], ["Ga", 0.3351, 0.1672, 0.0013], ["Ga", 0.4956, 0.4969, 0.0001], ["Ga", 0.6697, 0.8403, 0.9989], ["Ga", 0.4904, 0.9948, 0.9993], ["Ga", 0.6743, 0.3315, 0.0005], ["Ga", 0.8341, 0.6672, 0.0058], ["Ga", 0.8287, 0.1627, 0.001], ["N", 0.1663, 0.6696, 0.0131], ["N", 0.3321, 0.0007, 0.0144], ["N", 0.1699, 0.1683, 0.0154], ["N", 0.3331, 0.5004, 0.0143], ["N", 0.4999, 0.8322, 0.0122], ["N", 0.5082, 0.3359, 0.0124], ["N", 0.6655, 0.6685, 0.0114], ["N", 0.8391, 0.0018, 0.0129], ["N", 0.6608, 0.1589, 0.0135], ["N", 0.8404, 0.5032, 0.0127], ["N", 0.0015, 0.8356, 0.012], ["N", 0.9988, 0.3313, 0.0116], ["Ga", 0.1666, 0.6671, 0.0522], ["Ga", 0.3336, 0.0001, 0.053], ["Ga", 0.1671, 0.1669, 0.0535], ["Ga", 0.3329, 0.5003, 0.053], ["Ga", 0.4994, 0.8334, 0.0519], ["Ga", 0.5009, 0.3333, 0.0522], ["Ga", 0.6646, 0.6671, 0.0526], ["Ga", 0.8347, 0.0006, 0.0524], ["Ga", 0.6648, 0.1645, 0.0527], ["Ga", 0.835, 0.4991, 0.0529], ["Ga", 0.0026, 0.8358, 0.0527], ["Ga", 0.0, 0.3333, 0.052], ["N", 0.0, 0.5, 0.0656], ["N", 0.1667, 0.8333, 0.0656], ["N", 0.0, 0.0, 0.0656], ["N", 0.1667, 0.3333, 0.0656], ["N", 0.3333, 0.6667, 0.0656], ["N", 0.3333, 0.1667, 0.0656], ["N", 0.5, 0.5, 0.0656], ["N", 0.6667, 0.8333, 0.0656], ["N", 0.5, 0.0, 0.0656], ["N", 0.6667, 0.3333, 0.0656], ["N", 0.8333, 0.6667, 0.0656], ["N", 0.8333, 0.1667, 0.0656], ["Ga", 0.0, 0.5, 0.1052], ["Ga", 0.1667, 0.8333, 0.1052], ["Ga", 0.0, 0.0, 0.1052], ["Ga", 0.1667, 0.3333, 0.1052], ["Ga", 0.3333, 0.6667, 0.1052], ["Ga", 0.3333, 0.1667, 0.1052], ["Ga", 0.5, 0.5, 0.1052], ["Ga", 0.6667, 0.8333, 0.1052], ["Ga", 0.5, 0.0, 0.1052], ["Ga", 0.6667, 0.3333, 0.1052], ["Ga", 0.8333, 0.6667, 0.1052], ["Ga", 0.8333, 0.1667, 0.1052], ["N", 0.1667, 0.6667, 0.1182], ["N", 0.3333, 1.0, 0.1182], ["N", 0.1667, 0.1667, 0.1182], ["N", 0.3333, 0.5, 0.1182], ["N", 0.5, 0.8333, 0.1182], ["N", 0.5, 0.3333, 0.1182], ["N", 0.6667, 0.6667, 0.1182], ["N", 0.8333, 1.0, 0.1182], ["N", 0.6667, 0.1667, 0.1182], ["N", 0.8333, 0.5, 0.1182], ["N", 0.0, 0.8333, 0.1182], ["N", 1.0, 0.3333, 0.1182], ["Ga", 0.1667, 0.6667, 0.1578], ["Ga", 0.3333, 1.0, 0.1578], ["Ga", 0.1667, 0.1667, 0.1578], ["Ga", 0.3333, 0.5, 0.1578], ["Ga", 0.5, 0.8333, 0.1578], ["Ga", 0.5, 0.3333, 0.1578], ["Ga", 0.6667, 0.6667, 0.1578], ["Ga", 0.8333, 1.0, 0.1578], ["Ga", 0.6667, 0.1667, 0.1578], ["Ga", 0.8333, 0.5, 0.1578], ["Ga", 0.0, 0.8333, 0.1578], ["Ga", 1.0, 0.3333, 0.1578], ["N", 0.0, 0.5, 0.1708], ["N", 0.1667, 0.8333, 0.1708], ["N", 0.0, 0.0, 0.1708], ["N", 0.1667, 0.3333, 0.1708], ["N", 0.3333, 0.6667, 0.1708], ["N", 0.3333, 0.1667, 0.1708], ["N", 0.5, 0.5, 0.1708], ["N", 0.6667, 0.8333, 0.1708], ["N", 0.5, 0.0, 0.1708], ["N", 0.6667, 0.3333, 0.1708], ["N", 0.8333, 0.6667, 0.1708], ["N", 0.8333, 0.1667, 0.1708], ["Ga", 0.0, 0.5, 0.2105], ["Ga", 0.1667, 0.8333, 0.2105], ["Ga", 0.0, 0.0, 0.2105], ["Ga", 0.1667, 0.3333, 0.2105], ["Ga", 0.3333, 0.6667, 0.2105], ["Ga", 0.3333, 0.1667, 0.2105], ["Ga", 0.5, 0.5, 0.2105], ["Ga", 0.6667, 0.8333, 0.2105], ["Ga", 0.5, 0.0, 0.2105], ["Ga", 0.6667, 0.3333, 0.2105], ["Ga", 0.8333, 0.6667, 0.2105], ["Ga", 0.8333, 0.1667, 0.2105], ["N", 0.1667, 0.6667, 0.2234], ["N", 0.3333, 1.0, 0.2234], ["N", 0.1667, 0.1667, 0.2234], ["N", 0.3333, 0.5, 0.2234], ["N", 0.5, 0.8333, 0.2234], ["N", 0.5, 0.3333, 0.2234], ["N", 0.6667, 0.6667, 0.2234], ["N", 0.8333, 1.0, 0.2234], ["N", 0.6667, 0.1667, 0.2234], ["N", 0.8333, 0.5, 0.2234], ["N", 0.0, 0.8333, 0.2234], ["N", 1.0, 0.3333, 0.2234], ["H", 0.3333, 1.0, 0.2441], ["H", 0.1667, 0.1667, 0.2441], ["H", 0.3333, 0.5, 0.2441], ["H", 0.5, 0.8333, 0.2441], ["H", 0.6667, 0.6667, 0.2441], ["H", 0.6667, 0.1667, 0.2441], ["H", 0.8333, 0.5, 0.2441], ["H", 0.0, 0.8333, 0.2441], ["H", 1.0, 0.3333, 0.2441], ["B", 0.6013, 0.2284, 0.7556], ["B", 0.0322, 0.8244, 0.7612], ["B", 0.2863, 0.574, 0.6529], ["O", 0.4485, 0.9805, 0.9626], ["B", 0.8703, 0.0342, 0.7369], ["O", 0.7552, 0.3396, 0.9675], ["O", 0.4224, 0.4228, 0.603], ["O", 0.1908, 0.1552, 0.9261], ["Mg", 0.2158, 0.2874, 0.7103], ["O", 0.1742, 0.4247, 0.7245], ["B", 0.1911, 0.1566, 0.9556], ["O", 0.1981, 0.5364, 0.9234], ["B", 0.2599, 0.9868, 0.6216], ["O", 0.993, 0.3065, 0.674], ["O", 0.8846, 0.1658, 0.6017], ["O", 0.3967, 0.0664, 0.6137], ["Mg", 0.1907, 0.7344, 0.7481], ["B", 0.4415, 0.9235, 0.8546], ["O", 0.3842, 0.3604, 0.6862], ["B", 0.2749, 0.6972, 0.7896], ["O", 0.7096, 0.7527, 0.8906], ["O", 0.7126, 0.5037, 0.7865], ["O", 0.142, 0.293, 0.79], ["O", 0.8156, 0.6654, 0.6951], ["O", 0.2093, 0.1456, 0.7367], ["B", 0.2985, 0.5209, 0.9107], ["O", 0.3355, 0.4931, 0.6403], ["O", 0.9721, 0.8886, 0.7744], ["Mg", 0.493, 0.562, 0.671], ["B", 0.3365, 0.4082, 0.9529], ["O", 0.8895, 0.3402, 0.7868], ["Mg", 0.7685, 0.7143, 0.7768], ["O", 0.7482, 0.3658, 0.6021], ["B", 0.5132, 0.0512, 0.6224], ["B", 0.1044, 0.4972, 0.722], ["O", 0.2659, 0.8142, 0.7862], ["O", 0.5811, 0.249, 0.7823], ["O", 0.8795, 0.9883, 0.7106], ["O", 0.3472, 0.8992, 0.877], ["O", 0.2643, 0.8819, 0.6772], ["Mg", 0.0639, 0.632, 0.6771], ["Mg", 0.3432, 0.4264, 0.8582], ["O", 0.2323, 0.4741, 0.825], ["B", 0.6571, 0.903, 0.7685], ["O", 0.2677, 0.2735, 0.8833], ["O", 0.7253, 0.9491, 0.7434], ["O", 0.1569, 0.5646, 0.645], ["Mg", 0.1, 0.9329, 0.9292], ["O", 0.5919, 0.3524, 0.6794], ["O", 0.9287, 0.1094, 0.645], ["O", 0.9793, 0.0118, 0.6073], ["Mg", 0.3655, 0.8043, 0.6957], ["O", 0.1581, 0.9106, 0.7459], ["O", 0.5638, 0.003, 0.603], ["Mg", 0.0683, 0.3756, 0.7633], ["O", 0.3071, 0.6377, 0.9639], ["B", 0.7083, 0.9942, 0.9493], ["O", 0.955, 0.7076, 0.6574], ["O", 0.2101, 0.0064, 0.6455], ["Mg", 0.9981, 0.8709, 0.6319], ["B", 0.0091, 0.8372, 0.8483], ["B", 0.1413, 0.5642, 0.6171], ["O", 0.2775, 0.2919, 0.8271], ["Mg", 0.2774, 0.9586, 0.8095], ["O", 0.5374, 0.8816, 0.8565], ["O", 0.1619, 0.6319, 0.7099], ["B", 0.6014, 0.378, 0.7918], ["O", 0.4314, 0.9817, 0.8316], ["B", 0.6395, 0.1012, 0.9157], ["B", 0.4865, 0.9617, 0.7497], ["O", 0.5525, 0.9375, 0.7723], ["O", 0.4612, 0.4843, 0.9638], ["Mg", 0.5513, 0.7282, 0.8713], ["B", 0.9004, 0.7607, 0.6761], ["B", 0.2103, 0.3508, 0.8125], ["O", 0.9809, 0.4476, 0.7358], ["Mg", 0.7231, 0.3256, 0.7036], ["O", 0.7308, 0.2356, 0.9244], ["O", 0.5604, 0.085, 0.6476], ["O", 0.3729, 0.136, 0.6817], ["B", 0.9935, 0.0003, 0.6928], ["B", 0.9973, 0.1912, 0.6669], ["Mg", 0.8589, 0.4841, 0.7618], ["B", 0.366, 0.599, 0.8239], ["O", 0.5276, 0.0806, 0.9018], ["O", 0.9412, 0.8311, 0.9092], ["B", 0.9309, 0.0995, 0.6176], ["Mg", 0.751, 0.516, 0.662], ["O", 0.32, 0.4068, 0.9242], ["B", 0.1834, 0.5623, 0.9503], ["B", 0.6272, 0.0729, 0.6703], ["Mg", 0.673, 0.8834, 0.7046], ["B", 0.8743, 0.323, 0.6671], ["O", 0.9227, 0.8929, 0.6706], ["O", 0.3687, 0.5718, 0.8886], ["O", 0.3143, 0.1642, 0.9651], ["O", 0.7283, 0.6709, 0.7394], ["O", 0.6163, 0.6904, 0.6992], ["B", 0.3124, 0.4226, 0.6158], ["Mg", 0.1073, 0.1083, 0.7736], ["B", 0.6989, 0.685, 0.619], ["O", 0.5724, 0.9515, 0.6841], ["B", 0.8145, 0.227, 0.7997], ["O", 0.6334, 0.7491, 0.6065], ["B", 0.3537, 0.2513, 0.8092], ["O", 0.1798, 0.3562, 0.6057], ["Mg", 0.5676, 0.9234, 0.8143], ["O", 0.2573, 0.6406, 0.6026], ["O", 0.6573, 0.6119, 0.6426], ["B", 0.8432, 0.7916, 0.8899], ["O", 0.6925, 0.8839, 0.963], ["O", 0.0533, 0.5094, 0.9614], ["O", 0.0827, 0.9591, 0.7054], ["O", 0.6929, 0.3369, 0.7405], ["O", 0.4894, 0.3591, 0.8078], ["O", 0.6583, 0.9926, 0.9243], ["O", 0.2086, 0.3129, 0.9652], ["O", 0.0585, 0.0424, 0.9637], ["O", 0.8795, 0.4464, 0.6786], ["B", 0.7148, 0.6744, 0.7134], ["B", 0.1572, 0.0125, 0.7289], ["B", 0.4485, 0.284, 0.682], ["O", 0.9908, 0.6877, 0.7612], ["O", 0.9631, 0.1357, 0.7519], ["O", 0.3664, 0.6539, 0.6726], ["O", 0.5251, 0.0974, 0.7439], ["O", 0.1587, 0.8873, 0.6048], ["O", 0.2821, 0.1292, 0.7964], ["B", 0.2565, 0.2685, 0.9091], ["O", 0.1144, 0.8795, 0.834], ["O", 0.3997, 0.854, 0.734], ["B", 0.8617, 0.3876, 0.6162], ["O", 0.0033, 0.4981, 0.6053], ["O", 0.8253, 0.7033, 0.6066], ["B", 0.3228, 0.9322, 0.9502], ["O", 0.7448, 0.1923, 0.6799], ["O", 0.8552, 0.3247, 0.6386], ["B", 0.7569, 0.2452, 0.9511], ["O", 0.8964, 0.7916, 0.8616], ["O", 0.1914, 0.8639, 0.9625], ["O", 0.7447, 0.1153, 0.8124], ["O", 0.0699, 0.1461, 0.683], ["B", 0.3936, 0.9705, 0.8997], ["O", 0.7768, 0.1338, 0.9628], ["O", 0.6815, 0.8349, 0.7877], ["O", 0.2037, 0.5864, 0.7735], ["O", 0.3034, 0.9414, 0.9223], ["O", 0.4685, 0.6034, 0.8392], ["B", 0.2858, 0.008, 0.6706], ["O", 0.3774, 0.7084, 0.8092]]}, "definitions": "The barrier for holes is the channel's valence edge less the insulator's, and that for electrons is the insulator's conduction edge less the channel's. By our own rule, the glass's valence edge passes over one filled level for every 20 anions, which in oxides usually puts it 0.2 to 0.7 eV under the highest, and with nitrogen can put it further. Its conduction edge passes over up to as many empty levels that are spread over fewer than ten atoms.", "run_times": ["r²SCAN and HSE06 on the channel's crystal (4 atoms): 11 s on 16 vCPUs (Intel Xeon).", "melt, quench and vibrations of the glass with PET-MAD, 6 runs (134 atoms): 1,588 to 3,494 s each on 4 vCPUs (AMD EPYC, Intel Xeon).", "r²SCAN relaxation of the glass in the DFT code, 6 runs (134 atoms): 339 to 1,558 s each on 16 vCPUs (AMD EPYC, Intel Xeon).", "levels of the glass in the DFT code, once with HSE06 and twice with dielectric-dependent PBE0, 6 runs (134 atoms): 281 to 859 s each on 16 vCPUs (AMD EPYC, Intel Xeon).", "melt and quench of the insulator on the channel with PET-MAD, 10 runs (318 atoms): 852 to 3,114 s each on 16 vCPUs (AMD EPYC, Intel Xeon).", "r²SCAN relaxation of the stack in the DFT code, 10 runs (408 atoms): 630 to 1,819 s each on 16 vCPUs (AMD EPYC, Intel Xeon)."]}